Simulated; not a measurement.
{"fragment": "O2", "formula": "O2", "face": "Rh(211)", "about": "Part of a network of reactions for the thermal atomic layer deposition of Rh on itself. The slab was cut from the crystal at rev-vdW-DF2's lattice (a = 3.811 Å), and is 8.4 Å thick, with its lowest 50% of atoms held. It has (111) terraces three atoms wide, between (100) steps. In rev-vdW-DF2's tests of this slab with Cl, CO and an adatom, a finer k-mesh than the energies' moved an energy of adsorption by up to 0.02 eV (1.3%), a wider cell (where the site was the same) by 0.006 eV (0.4%), and more held layers by 0.03 eV (1.7%), where the percentages are of those energies' mean size. The clean slab has no moment in rev-vdW-DF2, but r²SCAN+rVV10 has a magnetic state that is 2 meV an atom lower, which isn't used.", "method": "Plane-wave PAW DFT. rev-vdW-DF2 made the structures and vibrations, from starts that learned potentials proposed, and r²SCAN+rVV10, optB88-vdW and RPBE are single points on those structures. optB88-vdW is close kin to rev-vdW-DF2, so their agreement shows little, and RPBE has no dispersion, so it binds large fragments too weakly. A star marks what is adsorbed. Each fragment is alone in its cell on a clean face, where a film that grows is crowded and rough. Energies are electronic, with no zero-point energy unless they say so. The slab is Rh72, with its lowest 36 atoms held, in a cell of 1.07 nm² by 22.5 Å, with a dipole correction. Its k-mesh is 2×2 shifted for structures and 3×3 for energies, which are extrapolated from a Gaussian smearing of 0.2 eV. Each energy had a search for lower electronic states. rev-vdW-DF2's also tested for a magnet, and the other methods have spin only where it found one. Free molecules and solids were relaxed in rev-vdW-DF2 too, in cells and meshes of their own, and each method has one cutoff for them and the slab. Atoms count as bonded within 1.22 times the sum of their covalent radii plus 0.1 Å, and hollows of different stacking aren't told apart. Wavenumbers are with the slab held still, so by the reduced mass the stretch of a bond to one of its atoms is too low, by up to about half where that atom is much the lighter.", "search": "The learned potential PET-MAD relaxed 40 starts, which were made by bringing the free molecule down onto the face, and as that could put its centre on the slab, 24 more that were docked. It then tried 16 changes to the lowest. Another learned potential relaxed 48 more starts. DFT relaxed 4 of the proposed structures.", "known_errors": ["Against 9 binding energies of H, O and small molecules on Ru, Rh and Ir, derived from measurements, the mean absolute error was 0.33 eV (29% of the mean size) in rev-vdW-DF2, 0.49 (43%) in r²SCAN+rVV10, 0.33 (29%) in optB88-vdW and 0.29 (25%) in RPBE. In rev-vdW-DF2, all of them were too strong. RPBE's error is mostly that of NH₃ and two alkanes, which it binds too weakly or not at all. In rev-vdW-DF2, 7 differences between them of over 0.2 eV (0.61 on average) were 25% off, and 100% had the right sign. So rev-vdW-DF2 missed our pass mark (0.2 eV and 25%, with differences under 50% off and 85% right in sign). Trends between faces are barely tested. No measured case had a halogen, a precursor or a large ligand, or was on Mo or a compound.", "A random 75 early fragments were searched again, about three times as hard and from another seed. In rev-vdW-DF2 that found a state over 0.1 eV lower (3% of a mean formation energy) in 6 of them, by at most 0.8 eV. The larger ones among them had had about 50 to 65 starts on PET-MAD, where later ones have 112."], "first_starts_that_became_something_else_on_PET-MAD": {"2 O*": 7}, "adsorption_energy_eV": {"reaction": "O2(g) → O2*", "unpaired_electrons_in_the_gas": 2, "rev-vdW-DF2": -2.22, "r²SCAN+rVV10": -2.15, "optB88-vdW": -2.24, "RPBE": -1.64, "range": "0.60 eV, 29% of their mean size (0.09 eV without RPBE)", "signs": "agree"}, "formation_energy_eV": {"reaction": "2 H2O(g) → O2* + 2 H2(g)", "rev-vdW-DF2": 2.63, "r²SCAN+rVV10": 2.82, "optB88-vdW": 2.53, "RPBE": 3.08, "range": "0.55 eV, 20% of their mean size (0.29 eV without RPBE)", "signs": "agree"}, "desorption": {"about": "Whole, by detailed balance with an ideal gas, assuming that every collision sticks with no barrier, on 15 sites a nm². It may react sooner. The adsorbate's atoms vibrate harmonically on a rigid slab, with imaginary modes and those under 50 cm⁻¹ raised to that, which understates the entropy of what is loosely bound.", "°C": [200, 300, 400], "rev-vdW-DF2_zero_point_change_on_adsorbing_eV": 0.05, "free_energy_of_adsorption_at_10_Pa_eV": {"rev-vdW-DF2": [-1.01, -0.77, -0.52], "r²SCAN+rVV10": [-0.94, -0.7, -0.45], "optB88-vdW": [-1.04, -0.79, -0.55], "RPBE": [-0.43, -0.19, 0.06]}, "log10_rate_constant_per_s": {"rev-vdW-DF2": [-6.6, -2.6, 0.2], "r²SCAN+rVV10": [-5.9, -2.0, 0.7], "optB88-vdW": [-6.9, -2.8, 0.0], "RPBE": [-0.4, 2.5, 4.5], "range": [6.5, 5.3, 4.5], "range_without_RPBE": [1.0, 0.8, 0.7]}}, "in_rev-vdW-DF2": {"bonded": "O to 1 Rh (×2)", "bonds_to_the_slab_Å": {"O1–Rh(s)": [1.93], "O2–Rh(s)": [1.93]}, "own_bonds_Å": {"O1–O2": 1.38}, "bader_charge_e": -0.62, "bader_charges_e": {"O1": -0.31, "O2": -0.31}, "work_function_eV": {"clean": 5.15, "with_it": 5.55}, "d_band_centre_of_the_bonded_atoms_when_clean_eV": -1.6, "largest_move_of_a_slab_atom_Å": 0.09, "wavenumbers_cm-1": "68 232 247 455 515 789", "poses_and_their_eV_above_it_on_the_structures_mesh": [["O to 1 Rh (×2)", 0.0], ["O to 2 Rh; O to 1 Rh", 0.28], ["O to 1 Rh; O to 2 Rh", 0.33]], "structure_Å": "O1 0.00 0.00 1.85; O2 -1.07 0.87 1.85; Rh(s) 0.25 -0.74 0.09; Rh(s) -1.84 0.97 0.08"}, "doubts": ["Some of these results are doubtful; see the notes after them."], "notes_on_the_results": {"doubts": ["In DFT 1 of its 4 starts didn't stay whole, and the lowest of those became 2 O*, so this minimum may be a high and short-lived one, whose energy is no guide to how strongly the face binds it."]}, "run_times": ["a search for a fragment's poses with the learned potential PET-MAD (74 atoms): 314 s on 16 vCPUs (Intel Xeon).", "relaxations with a learned potential, and not DFT (74 atoms): 9 s on one shared H100.", "rev-vdW-DF2 relaxation of a slab, 5 runs (72 to 74 atoms): 34 to 176 s each on 16 vCPUs (AMD EPYC, Intel Xeon).", "rev-vdW-DF2 single point on a slab, with a search for lower electronic states, 3 runs (72 to 74 atoms): 15 to 2,893 s each on 16 vCPUs (AMD EPYC, Intel Xeon).", "r²SCAN+rVV10 single point on a slab, with a search for lower electronic states, 2 runs (72 to 74 atoms): 139 to 140 s each on 16 vCPUs (AMD EPYC).", "optB88-vdW single point on a slab, with a search for lower electronic states, 2 runs (72 to 74 atoms): 33 to 52 s each on 16 vCPUs (AMD EPYC).", "RPBE single point on a slab, with a search for lower electronic states, 2 runs (72 to 74 atoms): 35 to 38 s each on 16 vCPUs (AMD EPYC).", "rev-vdW-DF2 force constants of an adsorbate by finite differences in the DFT code (74 atoms): 153 s on 16 vCPUs (AMD EPYC)."]}